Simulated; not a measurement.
{"formula": "KPO2NH", "space_group": "R-3", "property": "core-level binding energy in X-ray photoemission", "of": {"line": "O 1s"}, "method": {"name": "HSE06 without the valence electrons' spin–orbit coupling, with a core electron taken out of one atom in a supercell of 72 atoms, and the valence electrons relaxed (ΔSCF)", "program": "dft", "known_error": "In our tests without moments, this calculation in HSE06 missed 25 measured lines of B to Ti by 0.45 eV on average, mostly on the low side."}, "notes": ["The hole leaves the supercell charged. The DFT code adds 0.85 eV for its periodic images, with the electrons' permittivity of 2.4 to 2.5 that it gives in r²SCAN.", "Counted from the valence band's top, an energy tells as much of that top as of the atom's charge, and a spectrum that is counted from the Fermi level would lie higher.", "The sites of O are numbered as the structure lists them, and a value without a site is the mean over its atoms.", "The energies are the calculation's own, with no measured line to set their scale. In the supercell, the DFT code's search for a lower state of the electrons was off. Satellites, vibrations and surfaces are left out.", "The remaining notes are on the crystal's structure and ground state.", "The gap in r²SCAN is typically 20 to 30% too narrow, by our tests."], "structure": {"cell": {"a": 12.641, "c": 10.174}, "sites": [["K", "18f", 0.0376, 0.2636, 0.0902], ["P", "18f", 0.0229, 0.1472, 0.6976], ["O", "18f", 0.029, 0.1749, 0.8411], ["O", "18f", 0.0392, 0.2437, 0.6], ["N", "18f", 0.0211, 0.1332, 0.3379], ["H", "18f", 0.0284, 0.1696, 0.43]], "relaxed_in": "r²SCAN", "starting_structure": "a calculated one from the Materials Project"}, "values": {"binding_energy_from_the_valence_band_top_eV": 527.42, "binding_energy_from_the_valence_band_top_by_site_eV": {"O1": 527.37, "O2": 527.47}, "counted_from": "the valence band's top"}, "ground_state": {"method": "r²SCAN", "program": "dft", "energy_above_hull_meV_per_atom": 0, "magnetic_order": "none"}, "notes_on_the_results": {"notes": ["The same calculation in plain r²SCAN gives a mean of 528.89 eV. Part of that difference is the core's own, and alike in all of the element's crystals."]}, "run_times": {"this_property": ["HSE06 single point (36 atoms, 2×2×2 k-mesh): 15 s on 16 vCPUs (AMD EPYC).", "r²SCAN DFPT permittivity and Born charges with their ground state (36 atoms, 3×3×3 k-mesh, further k-points of its own for the field's response): 20 s on 16 vCPUs (AMD EPYC).", "pydefect, image-charge correction: 1 s on 4 vCPUs (AMD EPYC).", "HSE06 ΔSCF core-level binding energy from a ground state and a spin-polarised core-hole run, 2 runs (72 atoms, 4 k-points): 8.0 to 10 min each on 32 vCPUs (AMD EPYC).", "r²SCAN single point (36 atoms, 2×2×2 k-mesh): 10 s on 4 vCPUs (AMD EPYC).", "r²SCAN ΔSCF core-level binding energy from a ground state and a spin-polarised core-hole run, 2 runs (72 atoms, 4 k-points): 49 to 52 s each on 16 vCPUs (AMD EPYC).", "Together these used 10 vCPU-hours."]}}